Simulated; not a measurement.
{"formula": "LaSeCl", "space_group": "Pnma", "property": "electric field gradients and quadrupole couplings", "method": {"name": "r²SCAN+rVV10", "program": "dft", "known_error": "In our tests on 74 crystals, 83 quadrupole couplings of various elements lay typically 10% from the measured ones, and within 25% four times in five, though small ones can be far off."}, "notes": ["The gradients are for atoms at rest. Vzz is the tensor's principal value of largest size. A coupling is the size of eQVzz/h, for the isotope's tabulated quadrupole moment Q (Stone, IAEA, INDC(NDS)-0833, 2021).", "The remaining notes are on the crystal's structure and ground state.", "The gap in r²SCAN+rVV10 is typically 20 to 30% too narrow, by our tests."], "structure": {"cell": {"a": 7.606, "b": 4.347, "c": 9.101}, "sites": [["La", "4c", 0.2416, 0.25, 0.1312], ["Se", "4c", 0.0411, 0.25, 0.8282], ["Cl", "4c", 0.1345, 0.25, 0.44]], "relaxed_in": "r²SCAN+rVV10", "starting_structure": "a calculated one from the Materials Project"}, "values": {"sites": {"La": {"Vzz_1e21_V_per_m2": 1.66, "asymmetry": 0.02, "isotope": "139La", "quadrupole_coupling_size_MHz": 8.28, "highest_NQR_line_MHz": 1.77}, "Se": {"Vzz_1e21_V_per_m2": -5.72, "asymmetry": 0.14}, "Cl": {"Vzz_1e21_V_per_m2": 4.18, "asymmetry": 0.19, "Vzz_axis": "at 44° to its shortest bond (to La)", "isotope": "35Cl", "quadrupole_coupling_size_MHz": 8.27, "highest_NQR_line_MHz": 4.16}}}, "ground_state": {"method": "r²SCAN+rVV10", "program": "dft", "energy_above_hull_meV_per_atom": 0, "magnetic_order": "none"}, "notes_on_the_results": {"notes": ["By Löwdin's projections, Cl's p orbital along the axis of Vzz holds 1.75 electrons, and the two across it 1.81 each on average. These counts move charge from anions to cations, so they compare only between sites with like neighbours, and to about 0.03 electron. In our tests an imbalance of under 0.2 electron followed the gradient poorly."]}, "run_times": {"this_property": ["r²SCAN+rVV10 single point with electric field gradients (12 atoms, 120 k-points): 22 s on 4 vCPUs (AMD EPYC).", "r²SCAN+rVV10 single point (12 atoms, 120 k-points): 44 s on 4 vCPUs (AMD EPYC).", "Together these used 4.4 vCPU-minutes."]}}